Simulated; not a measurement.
{"formula": "KTl2LaCl6", "space_group": "P2_1/c", "property": "relaxed structure and formation energy", "method": {"name": "r²SCAN+rVV10", "program": "our DFT code"}, "notes": ["A learned potential took the relaxation's first steps, and DFT finished it. No distortion of lower symmetry was looked for, except any that an order of spins or orbitals brings, so the crystal may be unstable against one.", "The values with spin–orbit coupling rest on a further run, with no atom moved. All the others leave it out. In our tests on six compounds, our DFT code and VASP differed by 0.01 eV per atom on average in the coupling's effect on the formation energy.", "The hull is built from a list of measured and predicted phases of these elements, in the same method. Most of those were relaxed by a learned potential and then loosely by DFT, which in a few left the potential's cell as it was.", "Without spin–orbit coupling, which lowers free atoms of Tl, Pb, Bi and Po, the cohesive energy is too high.", "A label such as Cl1 counts that element's sites, in the structure's order.", "Our list of phases has no other structure of this formula, so none was compared.", "Without spin–orbit coupling, the gap in r²SCAN+rVV10 of a halide of Tl or Pb is typically about 10% too narrow.", "With spin–orbit coupling a gap in r²SCAN+rVV10 is usually too narrow, so it needn't be nearer the real one than the gap without."], "values": {"formation_energy_eV_per_atom": -2.057, "energy_above_hull_meV_per_atom": 59, "cohesive_energy_eV_per_atom": 3.83, "band_gap_eV": 4.4, "gap_is_direct": false, "least_direct_gap_eV": 4.43, "density_g_per_cm3": 4.17, "volume_Å3_per_atom": 31.84, "magnetic_order": "none", "formation_energy_with_spin_orbit_eV_per_atom": -2.02, "band_gap_with_spin_orbit_eV": 4.16, "least_direct_gap_with_spin_orbit_eV": 4.26, "dimensions_of_bonding": 3, "is_polar": false, "nearest_neighbours_Å": {"La–Cl": 2.79, "K–Cl": 3.05, "Tl–Cl": 3.08}, "neighbours": {"K": "6 Cl (2 at 3.05, 2 at 3.06 and 2 at 3.08 Å) [KCl₆ octahedron, angles 81 to 99°]", "Tl": "7 Cl at 3.08 to 3.56 Å [1 more Cl at 4.05 Å]", "La": "6 Cl at 2.79 Å [LaCl₆ octahedron]", "Cl1": "1 La at 2.79 Å, 1 K at 3.06 Å and 3 Tl (1 at 3.15, 1 at 3.45 and 1 at 3.56 Å)", "Cl2": "1 La at 2.79 Å, 1 K at 3.08 Å and 2 Tl at 3.21 and 3.39 Å", "Cl3": "1 La at 2.79 Å, 1 K at 3.05 Å and 2 Tl at 3.08 and 3.21 Å"}, "lowest_mixture_of_other_formulas": [{"formula": "K2LaCl5", "space_group": "Pnma", "share_of_atoms": 0.4, "formation_energy_eV_per_atom": -2.618, "structure_is_from": "the Materials Project"}, {"formula": "Tl2LaCl5", "space_group": "Pnma", "share_of_atoms": 0.4, "formation_energy_eV_per_atom": -2.063, "structure_is_from": "Alexandria"}, {"formula": "TlCl", "space_group": "Pm-3m", "share_of_atoms": 0.2, "formation_energy_eV_per_atom": -1.214, "structure_is_from": "the Materials Project"}], "energy_above_that_mixture_meV_per_atom": 59}, "structure": {"cell": {"a": 7.302, "b": 8.197, "c": 12.5, "beta": 121.66}, "sites": [["K", "2a", 0, 0, 0], ["Tl", "4e", 0.2051, 0.0859, 0.7416], ["La", "2d", 0.5, 0, 0.5], ["Cl", "4e", 0.1309, 0.1673, 0.4503], ["Cl", "4e", 0.2664, 0.7098, 0.4255], ["Cl", "4e", 0.4041, 0.0595, 0.2564]], "relaxed_in": "r²SCAN+rVV10", "before_relaxation": {"source": "a calculated one from the Alexandria database", "space_group": "P2_1/c", "cell": {"a": 7.633, "b": 8.248, "c": 13.165, "beta": 123.03}, "sites": [["K", "2a", 0, 0, 0], ["Tl", "4e", 0.2102, 0.0659, 0.7322], ["La", "2d", 0.5, 0, 0.5], ["Cl", "4e", 0.1502, 0.1737, 0.4547], ["Cl", "4e", 0.2468, 0.7223, 0.4181], ["Cl", "4e", 0.3973, 0.0656, 0.2648]]}}, "notes_on_the_results": {"notes": ["Through its 7 Cl, Tl shares edges with 3 Tl and 3 La, and corners with 4 Tl and 1 La. Through its 6 Cl, La shares edges with 6 Tl, and corners with 2 Tl. That count leaves out K.", "The formation energy is relative to bcc K, hcp Tl, double hcp La and Cl₂ molecules.", "No moments survive from a start with parallel spins.", "The band gap is indirect, from Γ to a point near k = (0.31, 0, 0.06). The least direct gap lies at Γ. Here k is in the reciprocal axes of the conventional cell."], "on_the_method": {"known_error": "On compounds with a large volume per atom in our tests, it missed measured formation enthalpies by 0.06 eV per atom and volumes by 1.7% on average. Its competing phases and elements may have used any of our builds. Put on one zero, their energies agreed within 0.13 meV per atom in nine of ten, but about one magnetic run in fifty ended in another state."}}, "run_times": {"relaxation_and_ground_state": ["The learned potential PET-MAD, first guess at the structure, which DFT may not use (20 atoms): 11 s on 4 vCPUs (AMD EPYC).", "Our DFT code, r²SCAN+rVV10 single point (20 atoms, 18 k-points, spin-polarised): 15 s on 16 vCPUs (Intel Xeon).", "Our DFT code, r²SCAN+rVV10 single point (20 atoms, 12 k-points): 17 s on 4 vCPUs (Intel Xeon).", "Our DFT code, r²SCAN+rVV10 relaxation, 2 runs (20 atoms): 14 s (18 k-points, 7 steps) and 20 s (60 k-points, 2 steps) on 16 vCPUs (Intel Xeon).", "Our DFT code, r²SCAN+rVV10 single point with band energies, 3 runs (20 atoms, 24 k-points): from 12 s (bands at 11 k-points) to 24 s (bands at 69 k-points) on 16 vCPUs (Intel Xeon), summing to 53 s.", "Our DFT code, r²SCAN+rVV10+SOC single point with band energies, 2 runs (20 atoms, 12 k-points): 21 s (bands at 13 k-points) and 39 s (with a search for the band edges over many further k-points) on 16 vCPUs (Intel Xeon).", "Together these used 45 vCPU-minutes."]}}